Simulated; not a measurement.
{"title": "HF breaking the Si–Si back bond of (*Si)₂(*SiH)SiF, with NH₃ as the proton's relay, on Si(100)-(2×1), with one H on each dimer atom", "sort": "cleavage of a back bond", "process": "chemical etching, by neutral molecules or atoms in a vacuum, with no ions, light or solvent", "equation": "(*Si)₂(*SiH)SiF + HF(g) + NH₃(g) → (*Si)(*SiH)SiF₂ + *SiH + NH₃(g)", "notation": "A star marks an atom that is bound to the rest of the solid, a dot a dangling bond, and (g) one molecule or atom in the gas.", "surface": "Si(100)-(2×1), with one H on each dimer atom. On the reacting Si atom, F took the place of H.", "molecules": ["HF, hydrogen fluoride", "NH₃, ammonia"], "series": [{"series": "A molecule breaks one of a surface atom's bonds (the etchant: HF; the surface: Si(100)-(2×1), with one H on each dimer atom; the site: 1; the bond: to *Si (a back bond); the atom's end groups: F; the atom's bonds to the solid: 3)", "what_changes": "the proton's relay", "here": "NH₃"}, {"series": "A molecule breaks one of a surface atom's bonds (the etchant: HF; the proton's relay: NH₃; the surface: Si(100)-(2×1), with one H on each dimer atom; the site: 1; the atom's end groups: F; the atom's bonds to the solid: 3; the kind of bond: one to the solid)", "what_changes": "the bond", "here": "to *Si (a back bond)"}, {"series": "A molecule breaks one of a surface atom's bonds (the etchant: HF; the proton's relay: NH₃; the atom's end groups: F; the atom's bonds to the solid: 3; the kind of bond: one to the solid)", "what_changes": "the surface and its site, and where an atom has unlike bonds the one that breaks", "here": "Si(100)-(2×1), with one H on each dimer atom; site 1; (*Si)₂(*SiH)SiF; bond to *Si (a back bond)"}, {"series": "A molecule breaks one of a surface atom's bonds (the etchant: HF; the proton's relay: NH₃; the surface: Si(100)-(2×1), with one H on each dimer atom; the site: 1; the atom's end groups at first: F; the kind of bond: one to the solid; the earlier steps' gas: HF)", "what_changes": "the number of earlier steps on that atom, and where an atom has unlike bonds the one that breaks", "here": "0, (*Si)₂(*SiH)SiF, bond to *Si (a back bond)"}], "method": {"slab": "The slab was cut from the bulk crystal, with 7 atomic layers and an H-capped back. The lowest 2 layers and their H are held. For this record DFT relaxed all but the 32 held atoms of the slab's 80 (Si₅₆H₂₃F), in a periodic cell of 10.87 by 10.87 Å at 90° (1.18 nm²) that is 27.5 Å high.", "dft": "Plane-wave PAW DFT, with a cutoff of 570 eV (around which the plane waves fade out), a 2×2 mesh of k-points shifted from Γ by 0.5 and 0.5 of a step, Gaussian smearing of 0.01 eV and a dipole correction. Each gas is one molecule in a box, at the same cutoff. Structures were converged on r²SCAN+rVV10's own forces, to 0.03 eV/Å unless a doubt says otherwise, by our optimiser, in which a learned potential only chooses the next point. Each energy is then a single point with a search for lower electronic states, magnetic ones included. The values in HSE06-D3(BJ), rev-vdW-DF2, RPBE and ωB97M-V are such single points on r²SCAN+rVV10's structures, and not those methods' own minima or saddles. RPBE has no dispersion term, so can put a state that dispersion binds, as it does a large adsorbed molecule, far too high.", "search": "Paths were searched with the potential PET-MAD (PET-MAD-S 1.6, learned from r²SCAN without spin), with D3(BJ) added. From 2 choices of reacting atoms it relaxed 154 poses with the bonds half made, tried to climb from 4 of them to saddles, and drove the bonds from 16 other starts, and found 12 paths, repeats included. 4 of the lowest paths were then tried in DFT. The record gives one that runs downhill from the gas if there is one, and otherwise the lowest, preferring those without side reactions. Each saddle has a negative curvature in DFT, and was followed down on both sides. A lower path, or another reaction altogether, may exist. Any barrier between the gas and the path's start wasn't searched for in DFT. Beside those counts, a second search from 24 new starts, with another learned potential, offered DFT two further paths. The lowest product was also sought by a second search, from new starts.", "clusters": "A value “on a cluster” is the slab's in ωB97M-V, plus the named method's less ωB97M-V's on H19F2NSi9, which is cut from each structure around the reacting atoms, with H on its 12 cut bonds. A gas is its own cluster. Those runs are the DFT code's, all-electron and scalar-relativistic, with the functionals in x2c-TZVPPall with added diffuse functions, and with no counterpoise correction. CCSD(T) is on restricted Hartree–Fock orbitals, with a frozen core and frozen natural orbitals, in x2c-TZVPPall, and MP2 adds the step to x2c-QZVPPall with diffuse functions, without extrapolating. Whatever the cluster leaves out, such as most of a molecule's binding by dispersion, stays the hybrid's. As a test of the cut, the change from r²SCAN+rVV10 to ωB97M-V in the barrier differs by 0.02 eV between cluster and slab, or 2% of that value.", "zero_point_terms": "They are harmonic, from the vibrations of 16 atoms at and around the reacting bonds, with all the others held.", "warnings": "The optimiser's points go through the program's interface for dynamics, which can warn of a trajectory's energy whenever the search jumps to an unrelated structure. A real change of electronic state at a given structure shows against its single point, and is then listed as a doubt."}, "known_errors": ["Where 17 saddles from the same search were set against experiments, mostly for small molecules on silicon and metals, r²SCAN+rVV10's energy from the gas was off by 0.38 eV on average (70% of their mean size), and too low in 16. Against seven measured activation energies of eliminations from silanes, halodisilanes and germanes in the gas, r²SCAN+rVV10 with zero-point terms was off by 0.18 eV on average (8%), and missed our mark on the changes between like reactions (0.28 eV off, or about 100% of their mean size). On those molecules ωB97M-V (7%) and CCSD(T) (5%) met our marks. The highest step of one atom's removal didn't predict the measured activation energies of eight whole etches of Si and SiO₂, and missed our mark. Three of those, all by halogens or their atoms, had a stage for which no path to a stable product was found, and the other five were off by 0.8 eV on average (about 80%).", "In a random 44 steps with a whole barrier, a harder search from another seed moved that by a mean 0.04 eV (3%), and lowered no highest saddle by over 0.05 eV, but in two it found only a barrier 0.3 or 0.5 eV (5 or 48%) higher. Of eight with a partial or stray path, it lowered one by 1.05 eV (75% of those barriers' mean). Of 11 with no barrier, it gave a saddle in one. ", "Energies are electronic ones, extrapolated to no smearing, with no zero-point, thermal or entropy terms and no spin–orbit coupling. They hold for this slab and coverage, and the slab's size wasn't varied for this case."], "doubts": ["This is the flat monohydride, whereas a wafer that was last cleaned in HF is rougher and richer in H."], "reacting_bonds": {"mechanism_searched": "The reacting Si atom gains F, and the Si atom from which it parts gains H. The proton goes by way of NH₃, which takes it and gives up one of its own.", "site_and_mechanism": "by a relay", "bonds_to_form": ["Si49–F81", "N83–H82", "Si41–H84"], "bonds_to_break": ["F81–H82", "N83–H84", "Si49–Si41"]}, "outcome": "Two saddles were found on the path.", "values": [{"quantity": "barrier", "definition": "The energy of saddle 2 less that of the path's start. It's the path's largest rise from a minimum to a later saddle.", "eV": {"r²SCAN+rVV10": 0.82, "CCSD(T) on a cluster": 0.98, "HSE06-D3(BJ)": 0.95, "rev-vdW-DF2": 0.83, "RPBE": 0.93, "ωB97M-V": 0.96}, "agreement": "The slab's 4 methods with dispersion span 0.14 eV, or 17% of r²SCAN+rVV10's value.", "zero_point_term_to_add_eV": {"r²SCAN+rVV10": -0.09}}, {"quantity": "saddle's energy from the gas", "definition": "The energy of saddle 2 less that of the reactants apart. It's negative where the saddle lies below the gas's level.", "eV": {"r²SCAN+rVV10": -0.25, "CCSD(T) on a cluster": 0.1, "HSE06-D3(BJ)": 0.02, "rev-vdW-DF2": -0.13, "RPBE": 0.78, "ωB97M-V": -0.03}, "agreement": "The slab's 4 methods with dispersion lie on both sides of zero, and span 0.27 eV, or 108% of r²SCAN+rVV10's value. RPBE, without dispersion, has the opposite sign to r²SCAN+rVV10. CCSD(T) on a cluster has the opposite sign to r²SCAN+rVV10.", "zero_point_term_to_add_eV": {"r²SCAN+rVV10": 0.06}}, {"quantity": "reverse barrier", "definition": "The energy of saddle 2 less that of the path's end. It's the largest such rise on the way back from the path's end.", "eV": {"r²SCAN+rVV10": 0.9, "CCSD(T) on a cluster": 1.2, "HSE06-D3(BJ)": 0.94, "rev-vdW-DF2": 0.85, "RPBE": 0.91, "ωB97M-V": 1.19}, "agreement": "The slab's 4 methods with dispersion span 0.34 eV, or 38% of r²SCAN+rVV10's value.", "zero_point_term_to_add_eV": {"r²SCAN+rVV10": -0.03}}, {"quantity": "adsorption energy", "definition": "The energy of the path's start less that of the reactants apart. It's negative where the gas binds, before it reacts. Only places near the reacting sites were searched.", "eV": {"r²SCAN+rVV10": -1.08, "CCSD(T) on a cluster": -0.88, "HSE06-D3(BJ)": -0.93, "rev-vdW-DF2": -0.97, "RPBE": -0.14, "ωB97M-V": -0.99}, "agreement": "The slab's 4 methods with dispersion agree on the sign, and span 0.15 eV, or 14% of r²SCAN+rVV10's value. RPBE, without dispersion, has the same sign as r²SCAN+rVV10.", "zero_point_term_to_add_eV": {"r²SCAN+rVV10": 0.15}}, {"quantity": "reaction energy", "definition": "The energy of the products apart less that of the reactants apart. It's negative where the step releases energy. The surface after was relaxed from this path's end, and may not be in its lowest form.", "eV": {"r²SCAN+rVV10": -0.87, "CCSD(T) on a cluster": -0.79, "HSE06-D3(BJ)": -0.64, "rev-vdW-DF2": -0.74, "RPBE": -0.33, "ωB97M-V": -0.89}, "agreement": "The slab's 4 methods with dispersion agree on the sign, and span 0.25 eV, or 29% of r²SCAN+rVV10's value. RPBE, without dispersion, has the same sign as r²SCAN+rVV10.", "zero_point_term_to_add_eV": {"r²SCAN+rVV10": 0.02}}, {"quantity": "reaction energy before anything leaves", "definition": "The energy of the path's end less that of the reactants apart.", "eV": {"r²SCAN+rVV10": -1.15, "CCSD(T) on a cluster": -1.1, "HSE06-D3(BJ)": -0.92, "rev-vdW-DF2": -0.98, "RPBE": -0.13, "ωB97M-V": -1.22}, "agreement": "The slab's 4 methods with dispersion agree on the sign, and span 0.30 eV, or 26% of r²SCAN+rVV10's value. RPBE, without dispersion, has the same sign as r²SCAN+rVV10.", "zero_point_term_to_add_eV": {"r²SCAN+rVV10": 0.09}}, {"quantity": "desorption energy of what leaves", "definition": "The energy of the products apart less that of the path's end. It includes the surface's relaxation afterwards, and no barrier to it was searched for.", "eV": {"r²SCAN+rVV10": 0.28, "CCSD(T) on a cluster": 0.31, "HSE06-D3(BJ)": 0.28, "rev-vdW-DF2": 0.25, "RPBE": -0.2, "ωB97M-V": 0.33}, "agreement": "The slab's 4 methods with dispersion agree on the sign, and span 0.08 eV, or 29% of r²SCAN+rVV10's value. RPBE, without dispersion, has the opposite sign to r²SCAN+rVV10.", "zero_point_term_to_add_eV": {"r²SCAN+rVV10": -0.07}}], "rate_constants": {"about": "log₁₀ of rates in s⁻¹ over one saddle at one site, by harmonic transition-state theory. Each takes its method's energies, and r²SCAN+rVV10's quantum vibrations of the atoms that the zero-point terms cover, with those under 50 cm⁻¹ raised to that. The spread is that of the methods with dispersion. It isn't the whole error, since tunnelling, other paths, anharmonic motion and the other atoms' entropy are left out. None is given where a barrier is too low for the theory, or from a molecule that the method binds by under 3kT. They haven't been checked against measurements, and aren't rates of growth or etching.", "tables": [{"of": "From the path's start over saddle 2. The molecule can desorb instead, so this doesn't rank gases by how readily they react.", "rates": [{"celsius": 25, "log10_per_second": {"r²SCAN+rVV10": -0.3, "CCSD(T) on a cluster": -2.9, "HSE06-D3(BJ)": -2.4, "rev-vdW-DF2": -0.4, "RPBE": null, "ωB97M-V": -2.6}, "spread_in_decades": 2.6}, {"celsius": 250, "log10_per_second": {"r²SCAN+rVV10": 5.2, "CCSD(T) on a cluster": 3.7, "HSE06-D3(BJ)": 4.0, "rev-vdW-DF2": 5.1, "RPBE": null, "ωB97M-V": 3.9}, "spread_in_decades": 1.5}, {"celsius": 600, "log10_per_second": {"r²SCAN+rVV10": 8.1, "CCSD(T) on a cluster": 7.2, "HSE06-D3(BJ)": 7.4, "rev-vdW-DF2": 8.1, "RPBE": null, "ωB97M-V": 7.3}, "spread_in_decades": 0.9}]}, {"of": "Backwards from the path's end over saddle 2. The molecule can desorb instead, so this doesn't rank gases by how readily they react.", "rates": [{"celsius": 25, "log10_per_second": {"r²SCAN+rVV10": -2.7, "CCSD(T) on a cluster": -7.8, "HSE06-D3(BJ)": -3.4, "rev-vdW-DF2": -1.9, "RPBE": null, "ωB97M-V": -7.7}, "spread_in_decades": 5.9}, {"celsius": 250, "log10_per_second": {"r²SCAN+rVV10": 3.6, "CCSD(T) on a cluster": 0.7, "HSE06-D3(BJ)": 3.2, "rev-vdW-DF2": 4.1, "RPBE": null, "ωB97M-V": 0.8}, "spread_in_decades": 3.4}, {"celsius": 600, "log10_per_second": {"r²SCAN+rVV10": null, "CCSD(T) on a cluster": 5.2, "HSE06-D3(BJ)": null, "rev-vdW-DF2": null, "RPBE": null, "ωB97M-V": 5.3}}]}]}, "notes": ["Where two minima follow each other on the path, the saddle between them wasn't located. They can differ in conformation or in bonding.", "A separate search over sites and conformers found no product of this equation alone that lies more than 0.05 eV below this path's."], "states": {"about": "All of these are r²SCAN+rVV10's, unless a key names another method. An atom's number is its place in the cell, and a bonded neighbour is any atom within about 1.3 times the sum of the covalent radii, which at a saddle can be a mere contact. Energies count from the surface before the step, with any arriving gas far away. An imaginary wavenumber is from DFT's curvature along a direction that the optimiser's model gave, so its size is a lower limit. Stiff vibrations are the harmonic ones above 1300 cm⁻¹, of the atoms around the reacting bonds alone. Bader's charges are left out where their basins were doubtful, and on a slab with covalent bonds between like atoms, where their signs can mislead. Löwdin's are on another scale, and are too positive by the electrons that their orbitals miss, as their mean shows. A slab's gap and edges are those of the whole thin slab at its k-points, surface states and underside included, so they aren't the material's own. Those points omit Γ, so they can overstate even the slab's gap, and serve only to compare states. Where a molecule has no bound empty level, its LUMO is a state of its box. The dipole is the whole cell's, and is positive where its positive end is on top.", "in_order": [{"state": "the surface before the step", "is": "a minimum", "lengths_Å": {"Si49–Si41": 2.35}, "stiff_vibrations_per_cm": [2160, 2166], "bonded_neighbours_Å": {"Si41": "Si37 2.35, Si49 2.35, Si50 2.36, Si34 2.38", "Si49": "F80 1.61, Si48 2.35, Si41 2.35, Si52 2.41"}, "loewdin_charges_e": {"Si41": -0.02, "Si49": 0.7, "mean of all atoms": 0.04}, "gap_eV": {"r²SCAN+rVV10": 1.65, "HSE06-D3(BJ)": 2.08}, "band_edges_from_the_vacuum_eV": {"r²SCAN+rVV10": {"highest_filled": -5.43, "lowest_empty": -3.78}, "HSE06-D3(BJ)": {"highest_filled": -5.68, "lowest_empty": -3.6}}, "dipole_e_Å": -0.09}, {"state": "the first arriving gas", "is": "a molecule of HF", "lengths_Å": {"F81–H82": 0.92}, "stiff_vibrations_per_cm": [4095], "bonded_neighbours_Å": {"F81": "H82 0.92", "H82": "F81 0.92"}, "loewdin_charges_e": {"F81": -0.46, "H82": 0.53, "mean of all atoms": 0.04}, "homo_lumo_gap_eV": {"r²SCAN+rVV10": 9.73, "HSE06-D3(BJ)": 10.74}}, {"state": "the second arriving gas", "is": "a molecule of NH₃", "lengths_Å": {"N83–H84": 1.01}, "stiff_vibrations_per_cm": [1670, 1671, 3475, 3592, 3594], "bonded_neighbours_Å": {"N83": "H86 1.01, H84 1.01, H85 1.01", "H84": "N83 1.01"}, "loewdin_charges_e": {"N83": -0.82, "H84": 0.33, "mean of all atoms": 0.04}, "homo_lumo_gap_eV": {"r²SCAN+rVV10": 6.23, "HSE06-D3(BJ)": 6.76}}, {"state": "the path's start", "is": "a minimum", "energy_eV": -1.08, "lengths_Å": {"Si49–F81": 2.68, "N83–H82": 1.4, "Si41–H84": 3.46, "F81–H82": 1.06, "N83–H84": 1.02, "Si49–Si41": 2.36}, "bonded_neighbours_Å": {"Si41": "Si37 2.35, Si50 2.36, Si49 2.36, Si34 2.38", "Si49": "F80 1.62, Si48 2.35, Si41 2.36, Si52 2.41", "F81": "H82 1.06", "H82": "F81 1.06", "N83": "H86 1.01, H85 1.02, H84 1.02", "H84": "N83 1.02"}, "loewdin_charges_e": {"Si41": -0.02, "Si49": 0.71, "F81": -0.52, "H82": 0.4, "N83": -0.66, "H84": 0.34, "mean of all atoms": 0.04}, "gap_eV": {"r²SCAN+rVV10": 1.64, "HSE06-D3(BJ)": 2.07}, "dipole_e_Å": 0.4}, {"state": "saddle 1", "is": "a saddle", "energy_eV": -1.01, "lengths_Å": {"Si49–F81": 2.19, "N83–H82": 1.19, "Si41–H84": 3.4, "F81–H82": 1.24, "N83–H84": 1.02, "Si49–Si41": 2.35}, "angles_deg": {"H82–F81–Si49": 104, "Si41–Si49–F81": 83, "F81–H82–N83": 176, "H84–N83–H82": 109, "N83–H84–Si41": 105, "Si49–Si41–H84": 71}, "imaginary_wavenumber_per_cm": 163, "bonded_neighbours_Å": {"Si41": "Si37 2.34, Si49 2.35, Si50 2.36, Si34 2.38", "Si49": "F80 1.63, F81 2.19, Si48 2.35, Si41 2.35, Si52 2.47", "F81": "H82 1.24, Si49 2.19", "H82": "N83 1.19, F81 1.24", "N83": "H86 1.01, H85 1.02, H84 1.02, H82 1.19", "H84": "N83 1.02"}, "loewdin_charges_e": {"Si41": -0.03, "Si49": 0.78, "F81": -0.54, "H82": 0.37, "N83": -0.58, "H84": 0.36, "mean of all atoms": 0.04}, "gap_eV": {"r²SCAN+rVV10": 1.65, "HSE06-D3(BJ)": 2.08}, "dipole_e_Å": 0.5}, {"state": "intermediate 1", "is": "a minimum", "energy_eV": -1.07, "lengths_Å": {"Si49–F81": 1.82, "N83–H82": 1.07, "Si41–H84": 3.3, "F81–H82": 1.48, "N83–H84": 1.03, "Si49–Si41": 2.36}}, {"state": "intermediate 2", "is": "a minimum", "energy_eV": -0.73, "lengths_Å": {"Si49–F81": 1.66, "N83–H82": 1.03, "Si41–H84": 2.51, "F81–H82": 2.59, "N83–H84": 1.03, "Si49–Si41": 2.63}}, {"state": "saddle 2", "is": "a saddle", "energy_eV": -0.25, "lengths_Å": {"Si49–F81": 1.61, "N83–H82": 1.01, "Si41–H84": 1.73, "F81–H82": 2.65, "N83–H84": 1.43, "Si49–Si41": 3.37}, "angles_deg": {"H82–F81–Si49": 120, "Si41–Si49–F81": 77, "F81–H82–N83": 74, "H84–N83–H82": 110, "N83–H84–Si41": 153, "Si49–Si41–H84": 59}, "imaginary_wavenumber_per_cm": 1039, "stiff_vibrations_per_cm": [1313, 1622, 1625, 2117, 2149, 3438, 3564, 3602], "bonded_neighbours_Å": {"Si41": "H84 1.73, Si50 2.35, Si37 2.36, Si34 2.36", "Si49": "F81 1.61, F80 1.63, Si52 2.36, Si48 2.41", "F81": "Si49 1.61", "H82": "N83 1.01", "N83": "H86 1.01, H82 1.01, H85 1.02", "H84": "Si41 1.73"}, "loewdin_charges_e": {"Si41": -0.16, "Si49": 1.15, "F81": -0.48, "H82": 0.35, "N83": -0.61, "H84": 0.15, "mean of all atoms": 0.04}, "gap_eV": {"r²SCAN+rVV10": 1.53, "HSE06-D3(BJ)": 1.96}, "dipole_e_Å": 0.2}, {"state": "the path's end", "is": "a minimum", "energy_eV": -1.15, "lengths_Å": {"Si49–F81": 1.61, "N83–H82": 1.01, "Si41–H84": 1.49, "F81–H82": 2.19, "N83–H84": 3.14, "Si49–Si41": 3.56}, "stiff_vibrations_per_cm": [1642, 1660, 2152, 2154, 2161, 3468, 3581, 3596], "bonded_neighbours_Å": {"Si41": "H84 1.49, Si37 2.34, Si50 2.35, Si34 2.35", "Si49": "F81 1.61, F80 1.62, Si52 2.38, Si48 2.41", "F81": "Si49 1.61", "H82": "N83 1.01", "N83": "H82 1.01, H85 1.01, H86 1.01", "H84": "Si41 1.49"}, "loewdin_charges_e": {"Si41": 0.17, "Si49": 1.19, "F81": -0.47, "H82": 0.32, "N83": -0.79, "H84": -0.09, "mean of all atoms": 0.04}, "gap_eV": {"r²SCAN+rVV10": 1.76, "HSE06-D3(BJ)": 2.2}, "dipole_e_Å": 0.01}, {"state": "the surface after the step", "is": "a minimum", "lengths_Å": {"Si49–F81": 1.6, "Si41–H84": 1.49, "Si49–Si41": 3.54}, "stiff_vibrations_per_cm": [2156, 2157, 2177], "bonded_neighbours_Å": {"Si41": "H84 1.49, Si37 2.33, Si34 2.34, Si50 2.35", "Si49": "F81 1.60, F80 1.61, Si52 2.39, Si48 2.41", "F81": "Si49 1.60", "H84": "Si41 1.49"}, "loewdin_charges_e": {"Si41": 0.15, "Si49": 1.2, "F81": -0.47, "H84": -0.09, "mean of all atoms": 0.04}, "gap_eV": {"r²SCAN+rVV10": 1.77, "HSE06-D3(BJ)": 2.21}, "band_edges_from_the_vacuum_eV": {"r²SCAN+rVV10": {"highest_filled": -5.58, "lowest_empty": -3.81}, "HSE06-D3(BJ)": {"highest_filled": -5.85, "lowest_empty": -3.64}}, "dipole_e_Å": -0.18}, {"state": "the leaving gas", "is": "a molecule of NH₃", "lengths_Å": {"N83–H82": 1.01}, "stiff_vibrations_per_cm": [1669, 1669, 3474, 3591, 3592], "bonded_neighbours_Å": {"H82": "N83 1.01", "N83": "H82 1.01, H86 1.01, H85 1.01"}, "loewdin_charges_e": {"H82": 0.33, "N83": -0.82, "mean of all atoms": 0.04}, "homo_lumo_gap_eV": {"r²SCAN+rVV10": 6.23, "HSE06-D3(BJ)": 6.76}}]}, "structures": {"about": "Positions in Å of the reacting groups and the atoms that hold them, with the vacuum along +z. The minima and saddles are r²SCAN+rVV10's. The slab is periodic in its plane, so two bonded atoms may be printed a cell apart.", "the path's start": "Si34 2.71 8.15 12.50; Si37 5.44 5.43 12.23; Si41 4.15 6.70 13.73; Si48 1.44 4.01 13.75; Si49 3.27 4.88 14.95; Si50 5.96 7.64 14.92; Si52 4.97 3.18 14.92; F80 3.08 5.16 16.54; F81 1.36 6.72 15.32; H82 1.86 7.26 16.08; N83 2.57 7.95 17.07; H84 3.56 7.78 16.97; H85 2.41 8.96 17.04; H86 2.29 7.61 17.98", "saddle 1": "Si34 2.72 8.15 12.48; Si37 5.45 5.42 12.23; Si41 4.16 6.71 13.71; Si48 1.44 4.00 13.75; Si49 3.15 5.01 14.99; Si50 5.96 7.63 14.91; Si52 4.89 3.26 14.94; F80 3.17 5.19 16.61; F81 1.60 6.52 15.30; H82 2.09 7.29 16.14; N83 2.63 8.00 16.93; H84 3.64 7.87 16.85; H85 2.41 8.98 16.76; H86 2.33 7.75 17.87", "saddle 2": "Si34 2.76 8.18 12.43; Si37 5.35 5.42 12.31; Si41 4.07 6.76 13.78; Si48 1.47 3.97 13.87; Si49 3.15 4.08 15.61; Si50 5.95 7.67 14.87; Si52 5.15 2.98 14.99; F80 2.61 2.94 16.63; F81 3.28 5.25 16.71; H82 1.69 7.36 16.58; N83 2.61 7.69 16.31; H84 3.09 6.94 15.19; H85 2.57 8.69 16.15; H86 3.27 7.48 17.05", "the path's end": "Si34 2.71 8.22 12.43; Si37 5.42 5.43 12.22; Si41 4.18 6.84 13.62; Si48 1.43 3.94 13.87; Si49 3.08 4.12 15.63; Si50 5.95 7.64 14.94; Si52 5.09 3.03 14.99; F80 2.56 3.06 16.73; F81 3.20 5.41 16.57; H82 2.12 7.32 16.62; N83 2.58 8.19 16.39; H84 3.27 5.91 14.35; H85 2.11 8.92 16.93; H86 3.52 8.12 16.77"}, "run_times": ["r²SCAN+rVV10 relaxation, with the learned potential PET-MAD choosing the steps, 10 runs (80 to 86 atoms): 25 to 188 s each on 16 vCPUs (AMD EPYC, Intel Xeon).", "r²SCAN+rVV10 single point, with a search for lower electronic states, 16 runs (80 to 86 atoms): 44 to 245 s each on 16 vCPUs (AMD EPYC, Intel Xeon).", "search for the step's paths with the learned potential PET-MAD and D3(BJ) (86 atoms): 2,522 s on 16 vCPUs (AMD EPYC).", "starts for a second search with the learned potential PET-MAD and D3(BJ) (86 atoms): 163 s on 8 vCPUs (AMD EPYC).", "searches for saddles and their ends with a learned potential, and not DFT (86 atoms): 65 s on one shared H100.", "single points on a second search's paths with the learned potential PET-MAD and D3(BJ) (86 atoms): 121 s on 4 vCPUs (AMD EPYC).", "r²SCAN+rVV10 relaxation of a molecule in the DFT code, with the learned potential PET-MAD choosing the steps, 4 runs (2 to 4 atoms): 11 to 39 s each on 8 vCPUs (AMD EPYC, Intel Xeon).", "r²SCAN+rVV10 single point of a molecule in the DFT code, with a search for lower electronic states, 4 runs (2 to 4 atoms): 17 to 30 s each on 8 vCPUs (AMD EPYC, Intel Xeon).", "r²SCAN+rVV10 search for saddles and their ends in the DFT code, with the learned potential PET-MAD choosing the steps (86 atoms): 923 s on 16 vCPUs (AMD EPYC).", "search for the lowest product with the learned potential PET-MAD and D3(BJ), 2 runs (82 to 86 atoms): 150 to 155 s each on 16 vCPUs (AMD EPYC).", "first guesses at the step's saddles with the learned potential PET-MAD and D3(BJ) (82 atoms): 177 s on 16 vCPUs (Intel Xeon).", "relaxations with a learned potential, and not DFT (82 atoms): 23 s on one shared H100.", "checks of the proposed structures with the learned potential PET-MAD and D3(BJ) (82 atoms): 15 s on 8 vCPUs (AMD EPYC).", "rev-vdW-DF2 single point of a molecule in the DFT code, with a search for lower electronic states, 3 runs (2 to 4 atoms): 9 to 15 s each on 8 vCPUs (AMD EPYC).", "RPBE single point of a molecule in the DFT code, with a search for lower electronic states, 3 runs (2 to 4 atoms): 6 to 8 s each on 8 vCPUs (AMD EPYC).", "HSE06-D3(BJ) single point of a molecule in the DFT code, with a search for lower electronic states, 3 runs (2 to 4 atoms): 10 to 13 s each on 8 vCPUs (AMD EPYC).", "ωB97M-V single point of a molecule in the DFT code, with a search for lower electronic states, 3 runs (2 to 4 atoms): 30 to 43 s each on 8 vCPUs (AMD EPYC).", "rev-vdW-DF2 single point, with a search for lower electronic states (80 atoms): 60 s on 16 vCPUs (AMD EPYC).", "RPBE single point, with a search for lower electronic states (80 atoms): 42 s on 16 vCPUs (AMD EPYC).", "HSE06-D3(BJ) single point, with a search for lower electronic states (80 atoms): 14 s on one H200.", "ωB97M-V single point, with a search for lower electronic states (80 atoms): 35 s on one H200.", "rev-vdW-DF2 single points on 5 structures in the DFT code, with a search for lower electronic states (86 atoms): 535 s on 16 vCPUs (Intel Xeon).", "RPBE single points on 5 structures in the DFT code, with a search for lower electronic states (86 atoms): 212 s on 16 vCPUs (AMD EPYC).", "HSE06-D3(BJ) single points on 5 structures in the DFT code, with a search for lower electronic states (86 atoms): 75 s on one H200.", "ωB97M-V single points on 5 structures in the DFT code, with a search for lower electronic states (86 atoms): 178 s on one H200.", "r²SCAN+rVV10 force constants by finite differences in the DFT code, 6 runs (80 to 86 atoms): 680 to 1,852 s each on 16 vCPUs (AMD EPYC, Intel Xeon).", "r²SCAN+rVV10 force constants by finite differences in the DFT code, 3 runs (2 to 4 atoms): 25 to 72 s each on 8 vCPUs (AMD EPYC).", "single points of a molecule or a capped cluster in HSE06-D3(BJ), ωB97M-V, r²SCAN+rVV10, in a triple-zeta basis, in the DFT code, 9 runs (2 to 31 atoms): 3 to 103 s each on 8 vCPUs (AMD EPYC, Intel Xeon).", "CCSD(T) of a molecule or a capped cluster in a triple-zeta basis, with MP2 in a quadruple-zeta one, in the DFT code, 6 runs (25 to 31 atoms): 217 to 347 s each on 32 vCPUs (AMD EPYC, Intel Xeon).", "CCSD(T) of a molecule or a capped cluster in a triple-zeta basis, with MP2 in a quadruple-zeta one, in the DFT code, 3 runs (2 to 4 atoms): 4 s each on 8 vCPUs (AMD EPYC)."]}